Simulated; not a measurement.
{"formula": "PdZr2Te4", "space_group": "C2/m", "property": "Bader charges", "method": {"name": "r²SCAN+rVV10, with Bader's analysis of the density", "program": "our DFT code", "known_error": "In our tests on over 100 crystals, our DFT code's and VASP's mean charges of an element differed by 0.01 e in the median, and by about 0.3 e at most, in perchlorates, where our DFT code's match a calculation with all the electrons."}, "notes": ["Sites are numbered by element in the order of the structure's list, and are given only where an element's atoms differ by 0.05 e or more.", "A Bader charge is not an oxidation state: in a salt it's usually smaller, and in an alloy it also counts how the atoms share the space.", "Our own script averages the atoms' charges, and gives any maximum of the density on a bond between two like atoms of a non-metal or metalloid to those atoms.", "Electrons between the atoms, as in an electride, count as an atom's unless the density has a maximum there.", "The values leave out spin–orbit coupling."], "values": {"mean_charges_e": {"Pd": -0.13, "Zr": 1.67, "Te": -0.8}, "charges_of_unlike_sites_e": {"Te1": -0.83, "Te2": -0.77}, "mean_basin_volumes_Å3": {"Pd": 18.5, "Zr": 15.2, "Te": 33.7}}, "structure": {"cell": {"a": 14.947, "b": 4.014, "c": 6.907, "beta": 117.4}, "sites": [["Pd", "2a", 0, 0, 0], ["Zr", "4i", 0.248, 0, 0.2557], ["Te", "4i", 0.1156, 0, 0.4563], ["Te", "4i", 0.3819, 0, 0.0543]], "relaxed_in": "r²SCAN+rVV10", "starting_structure": "a calculated one from the Alexandria database"}, "ground_state": {"method": "r²SCAN+rVV10", "program": "our DFT code", "energy_above_hull_meV_per_atom": 43, "magnetic_order": "none"}, "run_times": {"this_property": ["Our DFT code, r²SCAN+rVV10 single point with Bader charges (7 atoms, 480 k-points): 14 s on 16 vCPUs (AMD EPYC)."]}}